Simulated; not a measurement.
{"formula": "Ca2NiIr3Si4", "space_group": "P-4m2", "property": "electric field gradients and quadrupole couplings", "method": {"name": "r²SCAN", "program": "our DFT code", "known_error": "These runs use's own PAW data, which differ from the ground state's."}, "notes": ["The gradients are for atoms at rest. Vzz is the tensor's principal value of largest size. A coupling is the size of eQVzz/h, for the isotope's tabulated quadrupole moment Q (Stone, IAEA, INDC(NDS)-0833, 2021). A site's number counts its element's sites in the structure's order.", "Spin–orbit coupling is left out, which can move the gradients at and beside Ir. In our tests it moved some heavy elements' by next to nothing, and Bi's in Bi₂Se₃ by over half."], "caution": "Some of these results are doubtful; see the notes after them.", "values": {"sites": {"Ca": {"Vzz_1e21_V_per_m2": 1.71, "asymmetry": 0.2, "isotope": "43Ca", "quadrupole_coupling_size_MHz": 1.69, "highest_NQR_line_MHz": 0.36}, "Ni": {"Vzz_1e21_V_per_m2": -0.76, "asymmetry": 0.0, "isotope": "61Ni", "quadrupole_coupling_size_MHz": 2.96, "highest_NQR_line_MHz": 1.48}, "Ir1": {"Vzz_1e21_V_per_m2": 4.05, "asymmetry": 0.0, "Vzz_axis": "along c", "isotope": "191Ir", "quadrupole_coupling_size_MHz": 79.9, "highest_NQR_line_MHz": 40.0}, "Ir2": {"Vzz_1e21_V_per_m2": -11.9, "asymmetry": 0.16, "Vzz_axis": "along c (towards a neighbouring Si)", "isotope": "191Ir", "quadrupole_coupling_size_MHz": 235, "highest_NQR_line_MHz": 118}, "Si1": {"Vzz_1e21_V_per_m2": -2.54, "asymmetry": 0.0}, "Si2": {"Vzz_1e21_V_per_m2": -2.38, "asymmetry": 0.0}, "Si3": {"Vzz_1e21_V_per_m2": 2.01, "asymmetry": 0.57}}}, "structure": {"cell": {"a": 4.052, "c": 9.994}, "sites": [["Ca", "2g", 0, 0.5, 0.2486], ["Ni", "1a", 0, 0, 0], ["Ir", "1b", 0.5, 0.5, 0], ["Ir", "2g", 0, 0.5, 0.6306], ["Si", "1c", 0.5, 0.5, 0.5], ["Si", "1d", 0, 0, 0.5], ["Si", "2g", 0, 0.5, 0.8751]], "relaxed_in": "r²SCAN", "starting_structure": "a calculated one from the Alexandria database"}, "ground_state": {"method": "r²SCAN", "program": "our DFT code", "energy_above_hull_meV_per_atom": 71, "magnetic_order": "none"}, "notes_on_the_results": {"notes": ["By Löwdin's projections in our DFT code, Ir1's d orbitals hold 8.14 electrons, and dxy + dx²−y² − (dxz + dyz)/2 − dz² is −0.19, with z along the axis of Vzz; Ir2's d orbitals hold 8.19 electrons, and dxy + dx²−y² − (dxz + dyz)/2 − dz² is +0.04, with z along the axis of Vzz. These counts move charge from anions to cations, so they compare only between sites with like neighbours, and to about 0.03 electron. A positive imbalance makes Vzz more positive, but uneven p orbitals, which aren't counted, often outweigh it.", "The gradient at Ir1 and Ir2 is less sure than the known error says.", "The gradient at Ni is less sure than the known error says. In our repeats of gradients over 0.3 × 10²¹ V/m² that passed our other checks, our DFT code's and VASP's sizes differed by over a quarter at 17 of 48 sites of Ni, against 4% of the sites of most other elements.", "At Ca, Ni, Si1, Si2 and Si3, a coarser mesh of k-points may change the gradient by up to a quarter, or by 0.04 × 10²¹ V/m² where it is small."]}, "run_times": {"this_property": ["Our DFT code, r²SCAN single point with electric field gradients (10 atoms, 2,352 k-points): 2.8 min on 4 vCPUs (Intel Xeon).", "Our DFT code, r²SCAN single point with electric field gradients on a coarser k-mesh as a check (10 atoms, 1,152 k-points): 1.7 min on 4 vCPUs (Intel Xeon).", "Our DFT code, r²SCAN single point (10 atoms, 576 k-points): 48 s on 4 vCPUs (AMD EPYC).", "Together these used 21 vCPU-minutes."]}}